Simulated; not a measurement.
{"formula": "ZrN2I4", "space_group": "P-1", "property": "spin–orbit splittings at the band edges", "method": {"name": "r²SCAN with spin–orbit coupling", "program": "dft", "known_error": "In our tests on 11 semiconductors with no atom heavier than tellurium, r²SCAN's split-off energies were typically 5% under the measured ones (in Carrier and Wei, arXiv:cond-mat/0403409), while its gaps are usually too narrow, and its spin splittings have had only one test against measurement (Sakano et al., arXiv:1205.3005)."}, "notes": ["The bands, and so the gap, were made self-consistent with spin–orbit coupling, with no atom moved.", "The crystal has an inversion, which with time reversal keeps every level twofold, so no band's spins are split.", "Coordinates of k are in the reciprocal axes of the conventional cell.", "The remaining notes are on the crystal's structure and ground state.", "With spin–orbit coupling a gap in r²SCAN+rVV10 is usually too narrow, so it needn't be nearer the real one than the gap without."], "caution": "The crystal's structure or ground state is in some doubt; see the notes after the results.", "structure": {"cell": {"a": 4.132, "b": 6.667, "c": 9.609, "alpha": 111.51, "beta": 89.9, "gamma": 90.4}, "sites": [["Zr", "1a", 0, 0, 0], ["N", "2i", 0.1069, 0.0508, 0.504], ["I", "2i", 0.0022, 0.3716, 0.2551], ["I", "2i", 0.5023, 0.1842, 0.8676]], "relaxed_in": "r²SCAN+rVV10", "starting_structure": "a calculated one from the Alexandria database"}, "values": {"r²SCAN_gap_without_the_coupling_eV": 0.64, "r²SCAN_gap_with_the_coupling_eV": 0.47, "valence_top_at": "zone-boundary point k = (0, 0, 0.5)", "conduction_bottom_at": "Γ", "valence_spin_splitting_meV": 0, "valence_spin_splitting_coefficient_α_eV_Å": 0, "conduction_spin_splitting_meV": 0, "conduction_spin_splitting_coefficient_α_eV_Å": 0}, "ground_state": {"method": "r²SCAN+rVV10", "program": "dft", "energy_above_hull_meV_per_atom": 53, "magnetic_order": "none"}, "notes_on_the_results": {"notes": ["Without the coupling, neither edge is a threefold level that lies clear of the other bands, so no split-off energy is given.", "The remaining notes are on the crystal's structure and ground state.", "The crystal's relaxation moved far from the starting structure.", "At its size, the gap in r²SCAN+rVV10 is typically 20 to 40% too narrow, by our tests, and can be under half the real one."]}, "run_times": {"this_property": ["r²SCAN single point, 2 runs (7 atoms): 14 s (36 k-points) and 39 s (168 k-points) on 4 vCPUs (Intel Xeon).", "r²SCAN single point with band energies (7 atoms, 96 k-points, bands at 274 k-points): 14 s on 16 vCPUs (Intel Xeon).", "r²SCAN single point with band energies, 2 runs (7 atoms, 96 k-points): 21 s (bands at 15 k-points) and 38 s (bands at 40 k-points) on 4 vCPUs (Intel Xeon).", "r²SCAN+SOC single point with band energies (7 atoms, 72 k-points, with a search for the band edges over many further k-points): 22 s on 16 vCPUs (Intel Xeon).", "Together these used 17 vCPU-minutes."]}}